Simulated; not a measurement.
{"formula": "ZnGa2Te2S2", "space_group": "P1", "property": "relaxed structure and formation energy", "method": {"name": "r²SCAN+rVV10", "program": "dft", "known_error": "On compounds with a large volume per atom in our tests, it missed measured formation enthalpies by 0.06 eV per atom and volumes by 1.7% on average. Its competing phases and elements may have used any of our builds. Put on one zero, their energies agreed within 0.13 meV per atom in nine of ten, but about one magnetic run in fifty ended in another state."}, "notes": ["A learned potential took the relaxation's first steps, and DFT finished it. No distortion of lower symmetry was looked for, except any that an order of spins or orbitals brings, so the crystal may be unstable against one.", "The values with spin–orbit coupling rest on a further run, with no atom moved. All the others leave it out.", "The hull is built from a list of measured and predicted phases of these elements, in the same method. Most of those were relaxed by a learned potential and then loosely by DFT, which in a few left the potential's cell as it was.", "A label such as Ga1 counts that element's sites, in the structure's order.", "The formation energy is relative to hcp Zn, α-Ga, trigonal Te and orthorhombic S₈.", "Our list of phases has no other structure of this formula, so none was compared.", "The gap in r²SCAN+rVV10 is typically 20 to 30% too narrow, by our tests."], "structure": {"cell": {"a": 5.531, "b": 5.727, "c": 6.741, "alpha": 113.03, "beta": 113.61, "gamma": 90.2}, "sites": [["Zn", "1a", 0, 0, 0], ["Ga", "1a", 0.2795, 0.7742, 0.4919], ["Ga", "1a", 0.4944, 0.5486, 0.9857], ["Te", "1a", 0.092, 0.1563, 0.7146], ["Te", "1a", 0.864, 0.3994, 0.2704], ["S", "1a", 0.3802, 0.8897, 0.2371], ["S", "1a", 0.6279, 0.6567, 0.7453]], "relaxed_in": "r²SCAN+rVV10", "before_relaxation": {"source": "a calculated one from the Open Quantum Materials Database", "space_group": "P1", "cell": {"a": 5.631, "b": 5.764, "c": 6.803, "alpha": 112.95, "beta": 113.8, "gamma": 90.16}, "sites": [["Zn", "1a", 0, 0, 0], ["Ga", "1a", 0.2819, 0.7775, 0.4953], ["Ga", "1a", 0.4976, 0.5541, 0.9916], ["Te", "1a", 0.0948, 0.1612, 0.7174], ["Te", "1a", 0.8673, 0.4012, 0.2747], ["S", "1a", 0.3838, 0.8969, 0.2424], ["S", "1a", 0.6293, 0.6557, 0.7466]]}}, "values": {"formation_energy_eV_per_atom": -0.632, "energy_above_hull_meV_per_atom": 38, "cohesive_energy_eV_per_atom": 3.33, "band_gap_eV": 1.92, "gap_is_direct": true, "least_direct_gap_eV": 1.92, "density_g_per_cm3": 4.92, "volume_Å3_per_atom": 25.26, "magnetic_order": "none", "formation_energy_with_spin_orbit_eV_per_atom": -0.627, "band_gap_with_spin_orbit_eV": 1.84, "least_direct_gap_with_spin_orbit_eV": 1.84, "dimensions_of_bonding": 3, "is_polar": true, "nearest_neighbours_Å": {"Ga–S": 2.3, "Zn–S": 2.34, "Ga–Te": 2.6}, "neighbours": {"Zn": "2 S at 2.34 and 2.36 Å (114° apart) and 2 Te at 2.63 and 2.64 Å [ZnS₂Te₂ tetrahedron, angles 104 to 114°]", "Ga1 and Ga2": "2 S at 2.30 to 2.32 Å (113 to 115° apart) and 2 Te at 2.60 to 2.61 Å [GaS₂Te₂ tetrahedron, angles 101 to 115°]", "Te1 and Te2": "2 Ga at 2.60 to 2.61 Å and 1 Zn at 2.63 to 2.64 Å", "S1 and S2": "2 Ga at 2.30 to 2.32 Å and 1 Zn at 2.34 to 2.36 Å"}, "shortest_distances_of_other_pairs_Å": {"Zn–Ga": 3.75, "Ga–Ga": 3.79}, "lowest_mixture_of_other_formulas": [{"formula": "ZnGa2S4", "space_group": "I-4", "share_of_atoms": 0.5, "formation_energy_eV_per_atom": -0.893, "structure_is_from": "the Materials Project"}, {"formula": "ZnGa2Te4", "space_group": "I-4", "share_of_atoms": 0.5, "formation_energy_eV_per_atom": -0.447, "structure_is_from": "the Materials Project"}], "energy_above_that_mixture_meV_per_atom": 38}, "notes_on_the_results": {"notes": ["Through its 2 Te and 2 S, Zn shares corners with 8 Ga. Through its 2 Te and 2 S, each Ga shares corners with 4 Zn and 4 Ga (Ga–S/Te–Ga 104 to 111°).", "No moments survive from a start with parallel spins.", "The band gap is direct, at Γ."]}, "run_times": {"relaxation_and_ground_state": ["The learned potential PET-MAD, first guess at the structure, which DFT may not use (7 atoms): 18 s on 4 vCPUs (AMD EPYC).", "r²SCAN+rVV10 single point, 2 runs (7 atoms): 7 s (36 k-points) and 25 s (4×4×4 k-mesh, spin-polarised) on 4 vCPUs (AMD EPYC).", "r²SCAN+rVV10 single point (7 atoms, 240 k-points): 12 s on 16 vCPUs (AMD EPYC).", "r²SCAN+rVV10 relaxation (7 atoms, 4×4×4 k-mesh, 6 steps): 14 s on 16 vCPUs (AMD EPYC).", "r²SCAN+rVV10 single point with band energies (7 atoms, 4×4×4 k-mesh, bands at 202 k-points): 17 s on 16 vCPUs (AMD EPYC).", "r²SCAN+rVV10 single point with band energies, 3 runs (7 atoms, 4×4×4 k-mesh): from 14 s (bands at 15 k-points) to 21 s (bands at 44 k-points) on 4 vCPUs (AMD EPYC), summing to 49 s.", "r²SCAN+rVV10+SOC single point with band energies (7 atoms, 36 k-points, bands at 11 k-points): 11 s on 16 vCPUs (AMD EPYC).", "Together these used 21 vCPU-minutes."]}}